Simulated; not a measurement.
{"fragment": "Ni(dmap)2", "formula": "NiC10H24N2O2", "covered_by": "Cl*, 8 in the cell, or 5.2 a nm²", "abbreviations": {"dmap": "1-dimethylamino-2-propoxide, C5H12NO"}, "face": "NiSi(111)", "about": "Part of a network of reactions for the thermal atomic layer deposition of NiSi on itself. The slab was cut from the crystal at rev-vdW-DF2's lattice (a = 5.156, b = 3.364, c = 5.600 Å), and is 8.2 Å thick, with its lowest 57% of atoms held and Ni and Si outermost. In rev-vdW-DF2 it had the lowest surface energy, by only 1 to 3%, of 39 endings of 9 low-index faces that aren't polar, each in its smallest cell, at chemical potentials midway between those of the film's equilibria with its two neighbouring solids. In rev-vdW-DF2's tests of this slab with Cl, CO and an adatom, a finer k-mesh than the energies' moved an energy of adsorption by up to 0.01 eV (0.8%), a wider cell (where the site was the same) by 0.009 eV (0.7%), and more held layers by 0.03 eV (2.3%), where the percentages are of those energies' mean size.", "method": "Plane-wave PAW DFT in our DFT code. rev-vdW-DF2 made the structures and vibrations, from starts that learned potentials proposed, and r²SCAN+rVV10, optB88-vdW and RPBE are single points on those structures. optB88-vdW is close kin to rev-vdW-DF2, so their agreement shows little. RPBE has no dispersion, so it binds large fragments too weakly, to the slab and to each other. A star marks what is adsorbed. Energies are electronic, with no zero-point energy unless they say so. PET-MAD ran with D3 dispersion. The slab is Ni56Si64, with its lowest 68 atoms held, in a cell of 1.54 nm² by 30 Å, with a dipole correction. Its k-mesh is 2×2 shifted for structures and 3×3 shifted for energies, which are extrapolated from a Gaussian smearing of 0.2 eV. Each energy had a search for lower electronic states. rev-vdW-DF2's also tested for a magnet, and the other methods have spin only where it found one. In a bond or a structure the slab's atoms are marked (s) and the layer's (l), and z is from the slab's highest atom under the layer alone. Atoms count as bonded within 1.22 times the sum of their covalent radii plus 0.1 Å, and hollows of different stacking aren't told apart. Wavenumbers are with the slab held still, so by the reduced mass the stretch of a bond to one of its atoms is too low, by up to about half where that atom is much the lighter. The layer is held still too, so the stretch of a heavy atom's bond to one of its light atoms can be several times too low. The layer's copies are spectators, and whatever the equation names is added to them. Every structure has that same count, which stay whole on the slab but are arranged anew, and its energy is taken against the layer alone, as its own search arranged it, which needn't be the lowest way. What is added can squeeze the spectators into the rest of a small cell, which can cost more than on a wide face at this coverage. Only a metal atom that is added, bare or in a complex, may bond to spectators, and not if one of its ligands is their like. Any other bond to one counts as another species, and so as another step. Whether such a layer would form, or last at a process's temperature, isn't tested here.", "the_layer_alone_in_rev-vdW-DF2": {"copies_by_their_bonds": {"Cl to 1 Si": 8}}, "known_errors": ["Against 9 binding energies of H, O and small molecules on Ru, Rh and Ir, derived from measurements, the mean absolute error was 0.33 eV (29% of the mean size) in rev-vdW-DF2, 0.49 (43%) in r²SCAN+rVV10, 0.33 (29%) in optB88-vdW and 0.29 (25%) in RPBE. In rev-vdW-DF2, all of them were too strong. RPBE's error is mostly that of NH₃ and two alkanes, which it binds too weakly or not at all. In rev-vdW-DF2, 7 differences between them of over 0.2 eV (0.61 on average) were 25% off, and 100% had the right sign. So rev-vdW-DF2 missed our pass mark (0.2 eV and 25%, with differences under 50% off and 85% right in sign). Trends between faces are barely tested. No measured case had a halogen, a precursor or a large ligand, or was on Mo or a compound.", "In all 26 whole reactions that were checked against tabulated enthalpies (of metal halides, carbonyls and RuO₄), all four methods put the way from the gaseous precursor to the film too far uphill, by a mean 1.6 to 1.9 eV a molecule (47% to 57% of the mean size). Their spread doesn't show this error, and how it's shared among the steps is unknown.", "That check is of clean faces. Among spectators only two values were checked, water's binding among O on Ru and CO's barrier to burning among O on Rh (with 0.44 of a layer, against the measured 0.5), and the mean absolute error was 0.18 eV (20% of the mean size) in rev-vdW-DF2, 0.33 (37%) in r²SCAN+rVV10, 0.18 (21%) in optB88-vdW and 0.27 (30%) in RPBE. These are too few for a pass.", "A lower arrangement may exist. A fragment that is no step's reactant has seldom had such a start.", "Of 161 random states and tops on covered faces, a search twice as long from another seed found one lower by over 0.1 eV for 29 (18%), by 1.12 eV at most, and only a higher one for 25. It found one for 1 of the 2 that had none.", "In 14 random cases with no spin in the narrower cells, VASP's r²SCAN+rVV10 gave the saddles' heights over their two ends within 0.008 eV of this program's on average (1.0% of their mean size), and 0.04 eV at worst."], "search": "The learned potential PET-MAD relaxed 56 starts, and then 32 changes to the lowest. The starts brought the free molecule down onto the layer or into a hole in it, or took its poses from the clean face, so a lower form may lie behind a barrier. One more had DFT's state on the clean face, held while the spectators settled. Another learned potential relaxed the lowest again. DFT relaxed 5 of the proposed structures.", "reaction": "Ni(dmap)2(g) → Ni(dmap)2*", "its_energy_eV": {"covered": {"rev-vdW-DF2": -2.71, "r²SCAN+rVV10": -2.92, "optB88-vdW": -2.96, "RPBE": 0.37, "range": "3.33 eV, 149% of their mean size (0.25 eV without RPBE)", "signs": "differ, but only by RPBE's"}, "clean": {"rev-vdW-DF2": -4.71, "r²SCAN+rVV10": -5.07, "optB88-vdW": -4.87, "RPBE": -2.73}}, "rise_from_the_clean_face_eV": {"rev-vdW-DF2": 2.0, "r²SCAN+rVV10": 2.15, "optB88-vdW": 1.9, "RPBE": 3.1, "range": "1.20 eV, 52% of their mean size (0.25 eV without RPBE)", "signs": "agree"}, "entrance": "PET-MAD pressed the molecule through the layer onto the slab and lifted it off in several ways, and DFT relaxed only the highest point of the lowest one or two, with the height of its centre held and springs that keep its bonds from stretching far, which can raise it. A point whose layer then moved by over 0.8 Å is passed over, so the easiest way in may be lower. It lay 1.8 Å from the slab, and at -0.35 eV against the free molecule in rev-vdW-DF2. So no clear barrier over the gas was seen, but the potential may hide one further in. In rev-vdW-DF2 it takes 0.7 eV/Å to hold it there, so it's on a steep slope, and the top lies elsewhere. The layer moved by up to 0.7 Å in that relaxation, so a point further in may lie higher.", "in_rev-vdW-DF2": {"bonded": "Ni to 2 Ni and 3 Si; O to 1 Si (×2)", "bonded_on_the_clean_face": "Ni to 2 Ni and 3 Si; O to 1 Si (×2)", "bonds_to_the_slab_Å": {"Ni1–Si(s)": [2.17, 2.31, 2.34], "Ni1–Ni(s)": [2.71, 2.71], "O8–Si(s)": [1.7], "O27–Si(s)": [1.72]}, "own_bonds_Å": {"C2–C6": 1.52, "C6–O8": 1.45, "C6–C9": 1.54, "Ni1–N12": 2.11, "C9–N12": 1.48, "N12–C13": 1.48, "N12–C17": 1.48, "C21–C25": 1.51, "Ni1–O27": 2.08, "C25–O27": 1.48, "C25–C28": 1.54, "C28–N31": 1.46, "N31–C32": 1.46, "N31–C36": 1.46}, "bader_charge_e": -1.34, "bader_charges_e": {"Ni1": 0.01, "C2": 0.03, "C6": 0.47, "O8": -1.3, "C9": 0.29, "N12": -0.94, "C13": 0.28, "C17": 0.29, "C21": 0.02, "C25": 0.42, "O27": -1.28, "C28": 0.31, "N31": -0.95, "C32": 0.33, "C36": 0.32}, "work_function_eV": {"the_layer_alone": 5.55, "with_it": 4.34}, "to_the_nearest_spectators_Å": ["H7–Cl(l) 2.49", "H3–Cl(l) 2.57", "H22–Cl(l) 2.63"], "structure_Å": "Ni1 0.00 0.00 1.02; C2 -2.99 -1.01 4.02; H3 -3.58 -1.93 3.93; H4 -3.58 -0.29 4.61; H5 -2.07 -1.25 4.57; C6 -2.71 -0.42 2.65; H7 -3.67 -0.35 2.10; O8 -1.85 -1.31 1.91; C9 -2.14 1.01 2.69; H10 -2.54 1.54 3.58; H11 -2.47 1.57 1.80; N12 -0.66 1.10 2.70; C13 -0.12 0.51 3.95; H14 0.93 0.83 4.05; H15 -0.68 0.92 4.81; H16 -0.18 -0.58 3.96; C17 -0.27 2.52 2.71; H18 -0.60 3.01 3.64; H19 -0.76 3.05 1.87; H20 0.82 2.61 2.61; C21 3.75 -1.53 2.91; H22 4.08 -2.07 2.01; H23 4.30 -0.59 2.98; H24 4.01 -2.17 3.77; C25 2.27 -1.29 2.89; H26 1.99 -0.72 3.78; O27 1.91 -0.39 1.78; C28 1.42 -2.58 2.88; H29 0.66 -2.49 2.08; H30 2.05 -3.46 2.62; N31 0.69 -2.78 4.13; C32 1.58 -3.08 5.24; H33 2.18 -4.01 5.06; H34 2.28 -2.25 5.42; H35 0.99 -3.23 6.16; C36 -0.31 -3.84 3.97; H37 0.16 -4.83 3.76; H38 -0.99 -3.60 3.14; H39 -0.90 -3.93 4.89; Ni(s) 0.37 -0.17 -1.65; Si(s) -0.81 1.38 -0.44; Si(s) -1.58 -1.49 0.25; Ni(s) 0.60 -2.31 -0.25; Si(s) 2.07 -0.52 0.07; Cl(l) -6.04 -0.91 1.60; Cl(l) -3.92 -3.65 2.05; Cl(l) 5.53 -4.27 1.94"}, "notes_on_the_results": {"doubts": ["In rev-vdW-DF2 1 of 6 starts of Ni(dmap)2* on the clean face didn't stay as they were. The lowest of those became Ni(dmap)* + dmap*, 0.53 eV above the given state, which may be short-lived."]}, "run_times": ["a search for a fragment's layers with the learned potential PET-MAD (144 atoms): 4,273 s on 16 vCPUs (AMD EPYC).", "anneals by molecular dynamics, and relaxations with a learned potential, and not DFT (128 atoms): 38 s on one shared H100.", "relaxations with a learned potential, and not DFT, 2 runs (128 to 167 atoms): 1 s each on one shared H100.", "rev-vdW-DF2 relaxation of a slab in our DFT code, 10 runs (128 to 167 atoms): 82 to 1,382 s each on 16 vCPUs (AMD EPYC, Intel Xeon).", "rev-vdW-DF2 single point on a slab in our DFT code, with a search for lower electronic states, 6 runs (128 to 167 atoms): 42 to 1,439 s each on 16 vCPUs (AMD EPYC, Intel Xeon).", "a search for a fragment's poses with the learned potential PET-MAD (159 atoms): 4,550 s on 16 vCPUs (Intel Xeon).", "a search for a fragment's poses among spectators with the learned potential PET-MAD (167 atoms): 1,787 s on 16 vCPUs (AMD EPYC).", "a search for spectators' places around a held fragment with the learned potential PET-MAD (167 atoms): 226 s on 16 vCPUs (Intel Xeon).", "r²SCAN+rVV10 single point on a slab in our DFT code, with a search for lower electronic states, 4 runs (128 to 167 atoms): 222 to 946 s each on 16 vCPUs (AMD EPYC, Intel Xeon).", "optB88-vdW single point on a slab in our DFT code, with a search for lower electronic states, 4 runs (128 to 167 atoms): 84 to 173 s each on 16 vCPUs (AMD EPYC, Intel Xeon).", "RPBE single point on a slab in our DFT code, with a search for lower electronic states, 4 runs (128 to 167 atoms): 73 to 245 s each on 16 vCPUs (AMD EPYC, Intel Xeon).", "a run of our DFT code that needed more memory (167 atoms): 1,288 s on 16 vCPUs (AMD EPYC).", "rev-vdW-DF2 single point on a slab in our DFT code, with a search for lower electronic states (167 atoms): 344 s on 32 vCPUs (AMD EPYC).", "rev-vdW-DF2 force constants of an adsorbate by finite differences in our DFT code, 7 runs (167 atoms): 1,034 to 2,831 s each on 16 vCPUs (AMD EPYC, Intel Xeon).", "rev-vdW-DF2 relaxation with a molecule's height held in our DFT code, with the learned potential PET-MAD choosing the steps (167 atoms): 1,336 s on 16 vCPUs (Intel Xeon)."]}